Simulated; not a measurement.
{"material": "amorphous Ti₀.₈Sc₀.₂O₁.₉ on Si", "family": "amorphous insulators on silicon, germanium and other cubic channels", "design": {"channel": "Si", "host": "Ti", "guest": "Sc", "share": 0.2, "nitrogen": 0}, "what": "one periodic stack of amorphous Ti₀.₈Sc₀.₂O₁.₉ and Si(001), with two interfaces", "formula": "Sc8Ti32O92Si88", "method": "A stack is periodic, with two abrupt interfaces on Si(001), and has no native oxide, interlayer, hydrogen or fixed charge. The insulator has just enough extra anions to take the electrons of the faces' cut bonds. The insulator was melted and quenched between the faces by the learned potential PET-MAD, with every mass set to 25 u, under restraints that keep the channel whole, its back bonds free of anions, the anions apart and the film unpolarised. Then r²SCAN relaxed it for up to about eight steps at one k-point, with the channel's inner planes held, and lined up the two sides by the potentials at their atoms. The insulator's edges are medians over 6 cells of the glass alone, which PET-MAD quenched and r²SCAN relaxed. They are from PBE0 with 1/ε∞ of exact exchange, in one snapshot of PET-MAD's zero-point and 300 K vibrations. The channel's edges are HSE06's at r²SCAN's lattice, with the valence edge raised as spin–orbit coupling raises r²SCAN's. The code is our DFT code, but for the channel's lattice and spin–orbit shift and the glass's ε∞, which are VASP's.", "check_against_measurements": {"summary": "This method failed its check, against internal photoemission from one group on 12 channels and photoemission from seven groups on silicon. Between channels, a change in the insulator's conduction edge over the channel's valence edge was 0.68 eV off (root mean square), where 0.5 was allowed and predicting no change gives 0.70. A change of insulator was 0.69 eV off for electrons, against 0.64, and 0.87 for holes, against 0.92. Without silica, both were about twice as far off as predicting no change. Against internal photoemission, the conduction edges of insulators other than silica lay 0.5 eV too low on silicon, on average, and 0.5 eV too high on germanium. Barriers for holes were 0.7 eV too high on average, and Al₂O₃'s and HfO₂'s on silicon 0.9 to 2.3 eV too high. Nine of the alloy channels weren't compared, SiGe among them. The channel's gap, which the barrier for electrons subtracts, is unchecked, as are the density, the permittivity and the bonds.", "properties": {}}, "caveats": ["The potential feels no long-range field, and it sets where the ions near the interface end up, and so the interface's dipole. Melting eight pairs again in r²SCAN moved their mean barriers by up to 0.7 eV, and the standard errors leave that out.", "A stack has a gap if r²SCAN gives it over 0.3 eV at its one k-point. The others are averaged in, and the mean is unsound if they are the majority.", "By our own rule, a cell is partly crystallised if its cations' strongest Bragg peak is over half a perfect crystal's. Glassy ones have 0.15 to 0.4 of it, and some lie between.", "The hybrid's gaps of these glasses can miss those of real films by about 2 eV either way. Silica's is 9.9 eV against a measured 8.9 (Afanas'ev and Stesmans, 2000)."], "against_photoemission": "This very pair wasn't compared. In the check's TiO₂ on Si, the barrier for holes is 1.13 eV above one group's measured value. This design may miss by another amount.", "this_stack": {"electron_barrier_ev": 0.097, "hole_barrier_ev": 3.557, "r2scan_gap_at_one_k_point_ev": 0.306}, "mean_of_all_stacks": {"electron_barrier_ev": null, "hole_barrier_ev": null, "percent_with_a_gap": 10.0}, "partly_crystallised": false, "strongest_bragg_peak_of_the_cations": 0.216, "mean_atom_of_the_channel_faces": {"bonds_to_insulator_anions": 2.0, "bonds_to_insulator_cations": 0.0, "bonds_along_the_face": 0.0, "share_with_under_four_bonds": 0.0}, "largest_force_left_ev_angstrom": 0.081, "quench_ps": 14.1, "structure_from_learned_potential": {"lattice_angstrom": [[10.88, 0.0, 0.0], [0.0, 10.88, 0.0], [0.0, 0.0, 29.519]], "sites_fractional": [["Si", 0.017, 0.0335, 0.4619], ["Si", 0.2437, 0.221, 0.4619], ["Si", 0.9898, 0.4722, 0.4711], ["Si", 0.278, 0.7649, 0.4584], ["Si", 0.4879, 0.9727, 0.4586], ["Si", 0.7717, 0.2727, 0.4639], ["Si", 0.5245, 0.5352, 0.4569], ["Si", 0.7361, 0.7361, 0.4573], ["Si", 0.133, 0.3745, 0.42], ["Si", 0.3812, 0.1196, 0.4141], ["Si", 0.122, 0.8761, 0.4192], ["Si", 0.3796, 0.6293, 0.4096], ["Si", 0.6276, 0.3771, 0.4174], ["Si", 0.8768, 0.1337, 0.4144], ["Si", 0.6311, 0.8756, 0.4114], ["Si", 0.8868, 0.6198, 0.4197], ["Si", 0.005, 0.2568, 0.3695], ["Si", 0.2485, 0.9972, 0.3696], ["Si", 0.0015, 0.75, 0.3713], ["Si", 0.2492, 0.4984, 0.3696], ["Si", 0.5026, 0.2522, 0.3701], ["Si", 0.7546, 0.0054, 0.3685], ["Si", 0.5041, 0.7544, 0.3657], ["Si", 0.7547, 0.5015, 0.3706], ["Si", 0.125, 0.125, 0.3225], ["Si", 0.375, 0.375, 0.3225], ["Si", 0.125, 0.625, 0.3225], ["Si", 0.375, 0.875, 0.3225], ["Si", 0.625, 0.125, 0.3225], ["Si", 0.875, 0.375, 0.3225], ["Si", 0.625, 0.625, 0.3225], ["Si", 0.875, 0.875, 0.3225], ["Si", 0.0, 0.0, 0.2764], ["Si", 0.25, 0.25, 0.2764], ["Si", 0.0, 0.5, 0.2764], ["Si", 0.25, 0.75, 0.2764], ["Si", 0.5, 0.0, 0.2764], ["Si", 0.75, 0.25, 0.2764], ["Si", 0.5, 0.5, 0.2764], ["Si", 0.75, 0.75, 0.2764], ["Si", 0.125, 0.375, 0.2303], ["Si", 0.375, 0.125, 0.2303], ["Si", 0.125, 0.875, 0.2303], ["Si", 0.375, 0.625, 0.2303], ["Si", 0.625, 0.375, 0.2303], ["Si", 0.875, 0.125, 0.2303], ["Si", 0.625, 0.875, 0.2303], ["Si", 0.875, 0.625, 0.2303], ["Si", 0.0, 0.25, 0.1843], ["Si", 0.25, 0.0, 0.1843], ["Si", 0.0, 0.75, 0.1843], ["Si", 0.25, 0.5, 0.1843], ["Si", 0.5, 0.25, 0.1843], ["Si", 0.75, 0.0, 0.1843], ["Si", 0.5, 0.75, 0.1843], ["Si", 0.75, 0.5, 0.1843], ["Si", 0.125, 0.125, 0.1382], ["Si", 0.375, 0.375, 0.1382], ["Si", 0.125, 0.625, 0.1382], ["Si", 0.375, 0.875, 0.1382], ["Si", 0.625, 0.125, 0.1382], ["Si", 0.875, 0.375, 0.1382], ["Si", 0.625, 0.625, 0.1382], ["Si", 0.875, 0.875, 0.1382], ["Si", 0.999, 0.0003, 0.0903], ["Si", 0.2493, 0.2474, 0.0926], ["Si", 0.9971, 0.5035, 0.0908], ["Si", 0.2461, 0.7548, 0.0908], ["Si", 0.4973, 0.0013, 0.0896], ["Si", 0.7495, 0.2497, 0.0908], ["Si", 0.5035, 0.4987, 0.0947], ["Si", 0.7502, 0.7499, 0.0907], ["Si", 0.1215, 0.3715, 0.0483], ["Si", 0.3694, 0.1267, 0.0427], ["Si", 0.1192, 0.874, 0.0409], ["Si", 0.3802, 0.6257, 0.0517], ["Si", 0.6232, 0.3772, 0.0463], ["Si", 0.8737, 0.1273, 0.0434], ["Si", 0.6199, 0.8712, 0.044], ["Si", 0.8783, 0.6302, 0.0417], ["Si", 0.0137, 0.2423, 0.997], ["Si", 0.2149, 0.0278, 0.9967], ["Si", 0.9782, 0.7735, 0.9892], ["Si", 0.268, 0.4868, 0.0102], ["Si", 0.4729, 0.2816, 0.0004], ["Si", 0.7666, 0.9771, 0.0006], ["Si", 0.5108, 0.7215, 0.9991], ["Si", 0.7256, 0.5234, 0.0009], ["Sc", 0.1522, 0.5849, 0.9159], ["O", 0.9623, 0.5453, 0.7442], ["Ti", 0.0606, 0.1501, 0.8275], ["O", 0.4447, 0.7492, 0.9509], ["Ti", 0.5139, 0.432, 0.772], ["O", 0.5633, 0.2594, 0.7855], ["O", 0.7697, 0.6483, 0.8689], ["O", 0.282, 0.2539, 0.6189], ["O", 0.2299, 0.6756, 0.6889], ["O", 0.2116, 0.1456, 0.6889], ["O", 0.7437, 0.9634, 0.6741], ["Ti", 0.4105, 0.7453, 0.7327], ["O", 0.1092, 0.9427, 0.7447], ["Ti", 0.5852, 0.6864, 0.6289], ["O", 0.4712, 0.9693, 0.9125], ["O", 0.256, 0.6956, 0.5071], ["O", 0.2194, 0.6572, 0.5922], ["O", 0.1706, 0.5313, 0.797], ["Ti", 0.3456, 0.5814, 0.5438], ["O", 0.3708, 0.3889, 0.9891], ["O", 0.9828, 0.5394, 0.8909], ["Ti", 0.5121, 0.9686, 0.5681], ["O", 0.6164, 0.8106, 0.5823], ["O", 0.006, 0.7365, 0.6976], ["Ti", 0.6682, 0.6661, 0.8223], ["O", 0.5532, 0.809, 0.7493], ["Sc", 0.7413, 0.2371, 0.8163], ["O", 0.7751, 0.471, 0.9531], ["O", 0.6395, 0.5286, 0.6342], ["O", 0.4663, 0.6972, 0.6721], ["O", 0.4177, 0.5751, 0.7595], ["O", 0.6232, 0.4328, 0.7218], ["O", 0.3651, 0.18, 0.8865], ["O", 0.0324, 0.3373, 0.6042], ["O", 0.87, 0.878, 0.9836], ["O", 0.7645, 0.7148, 0.6451], ["O", 0.0157, 0.9568, 0.6688], ["O", 0.1299, 0.1287, 0.4753], ["O", 0.1324, 0.9351, 0.5543], ["Sc", 0.5695, 0.3645, 0.6561], ["O", 0.3879, 0.8546, 0.5627], ["O", 0.9856, 0.5744, 0.6169], ["O", 0.8338, 0.8397, 0.7329], ["O", 0.288, 0.6608, 0.8755], ["Ti", 0.307, 0.5985, 0.8125], ["O", 0.2321, 0.8992, 0.6373], ["O", 0.71, 0.8457, 0.8117], ["O", 0.5311, 0.2269, 0.9538], ["O", 0.7033, 0.2312, 0.6503], ["Ti", 0.2709, 0.3357, 0.6768], ["O", 0.0807, 0.1823, 0.7679], ["O", 0.0172, 0.7347, 0.9367], ["O", 0.8788, 0.3721, 0.477], ["Ti", 0.0965, 0.4759, 0.5824], ["O", 0.6214, 0.6249, 0.9875], ["O", 0.2404, 0.4238, 0.9115], ["O", 0.3562, 0.3174, 0.7393], ["O", 0.4686, 0.1939, 0.6762], ["Ti", 0.7831, 0.9826, 0.8433], ["O", 0.3193, 0.8861, 0.7183], ["O", 0.7979, 0.339, 0.8683], ["O", 0.9757, 0.7322, 0.8182], ["O", 0.2979, 0.752, 0.7853], ["Ti", 0.7752, 0.7801, 0.5634], ["Ti", 0.9194, 0.7205, 0.8771], ["Sc", 0.0552, 0.5484, 0.6835], ["Sc", 0.2597, 0.935, 0.788], ["O", 0.5213, 0.71, 0.8517], ["O", 0.7665, 0.6264, 0.7676], ["O", 0.7807, 0.8071, 0.5031], ["Ti", 0.689, 0.9249, 0.7505], ["O", 0.3682, 0.4175, 0.8236], ["O", 0.1467, 0.292, 0.8418], ["Ti", 0.3739, 0.2692, 0.5663], ["O", 0.8874, 0.8713, 0.5973], ["O", 0.4511, 0.5107, 0.504], ["O", 0.5457, 0.0023, 0.5081], ["O", 0.9497, 0.1913, 0.6844], ["O", 0.1665, 0.0346, 0.846], ["O", 0.8665, 0.8798, 0.8816], ["O", 0.378, 0.8735, 0.4672], ["O", 0.2447, 0.9773, 0.9456], ["Ti", 0.1577, 0.8447, 0.6921], ["Ti", 0.8118, 0.535, 0.615], ["O", 0.9354, 0.0112, 0.5063], ["O", 0.7871, 0.6172, 0.5618], ["Ti", 0.0665, 0.0957, 0.7107], ["Sc", 0.9746, 0.0148, 0.5696], ["Ti", 0.2332, 0.8297, 0.5785], ["O", 0.322, 0.2553, 0.5068], ["O", 0.1396, 0.3873, 0.7123], ["Ti", 0.4642, 0.1687, 0.7462], ["O", 0.0416, 0.4996, 0.5219], ["O", 0.535, 0.3063, 0.5839], ["Ti", 0.5792, 0.0919, 0.9201], ["O", 0.1939, 0.476, 0.642], ["O", 0.581, 0.0489, 0.7251], ["Ti", 0.3052, 0.0245, 0.8911], ["O", 0.9673, 0.3027, 0.9495], ["O", 0.6307, 0.6346, 0.4712], ["O", 0.3365, 0.8923, 0.8537], ["O", 0.448, 0.6161, 0.5935], ["Ti", 0.87, 0.8522, 0.6668], ["O", 0.9029, 0.1168, 0.8417], ["O", 0.1161, 0.1368, 0.9851], ["O", 0.8253, 0.3369, 0.7687], ["Ti", 0.7013, 0.2272, 0.5735], ["Ti", 0.8003, 0.4632, 0.7352], ["Ti", 0.8937, 0.2765, 0.6364], ["O", 0.3932, 0.0981, 0.5745], ["Ti", 0.4161, 0.7746, 0.8899], ["Ti", 0.8817, 0.4109, 0.9116], ["O", 0.6101, 0.5038, 0.8124], ["Ti", 0.2962, 0.3292, 0.8704], ["O", 0.4933, 0.9717, 0.6391], ["O", 0.2713, 0.4397, 0.5604], ["O", 0.7559, 0.0532, 0.7831], ["Ti", 0.3239, 0.5961, 0.6434], ["O", 0.3672, 0.0811, 0.7801], ["O", 0.6666, 0.0938, 0.8656], ["Sc", 0.3359, 0.0724, 0.6412], ["O", 0.6982, 0.0325, 0.9561], ["O", 0.7142, 0.227, 0.5122], ["O", 0.4015, 0.4489, 0.6649], ["O", 0.8641, 0.4405, 0.6743], ["Sc", 0.1954, 0.3568, 0.775], ["O", 0.1907, 0.5808, 0.979], ["O", 0.87, 0.1608, 0.5909], ["O", 0.6464, 0.0729, 0.5901], ["Ti", 0.6161, 0.074, 0.66], ["O", 0.7899, 0.381, 0.5913], ["Ti", 0.9205, 0.7031, 0.7601]]}, "structure_after_r2scan": {"lattice_angstrom": [[10.88, 0.0, 0.0], [0.0, 10.88, 0.0], [0.0, 0.0, 29.519]], "sites_fractional": [["Si", 0.0158, 0.0305, 0.4605], ["Si", 0.2406, 0.2165, 0.4611], ["Si", 0.9862, 0.4685, 0.4704], ["Si", 0.2743, 0.7629, 0.4587], ["Si", 0.4844, 0.9679, 0.4583], ["Si", 0.7695, 0.2709, 0.4626], ["Si", 0.5208, 0.5336, 0.456], ["Si", 0.7321, 0.7311, 0.4577], ["Si", 0.1318, 0.3728, 0.4205], ["Si", 0.3799, 0.1168, 0.4142], ["Si", 0.1202, 0.8735, 0.4191], ["Si", 0.3762, 0.6282, 0.4098], ["Si", 0.6246, 0.3755, 0.4174], ["Si", 0.8752, 0.1318, 0.4142], ["Si", 0.6306, 0.8734, 0.4122], ["Si", 0.8846, 0.6176, 0.4205], ["Si", 0.0038, 0.2555, 0.3693], ["Si", 0.2475, 0.995, 0.3693], ["Si", 0.9995, 0.7479, 0.371], ["Si", 0.2475, 0.4969, 0.3693], ["Si", 0.5008, 0.2503, 0.3697], ["Si", 0.753, 0.0037, 0.3683], ["Si", 0.5026, 0.7532, 0.3659], ["Si", 0.753, 0.5001, 0.3706], ["Si", 0.125, 0.125, 0.3225], ["Si", 0.375, 0.375, 0.3225], ["Si", 0.125, 0.625, 0.3225], ["Si", 0.375, 0.875, 0.3225], ["Si", 0.625, 0.125, 0.3225], ["Si", 0.875, 0.375, 0.3225], ["Si", 0.625, 0.625, 0.3225], ["Si", 0.875, 0.875, 0.3225], ["Si", 0.0, 0.0, 0.2764], ["Si", 0.25, 0.25, 0.2764], ["Si", 0.0, 0.5, 0.2764], ["Si", 0.25, 0.75, 0.2764], ["Si", 0.5, 0.0, 0.2764], ["Si", 0.75, 0.25, 0.2764], ["Si", 0.5, 0.5, 0.2764], ["Si", 0.75, 0.75, 0.2764], ["Si", 0.125, 0.375, 0.2303], ["Si", 0.375, 0.125, 0.2303], ["Si", 0.125, 0.875, 0.2303], ["Si", 0.375, 0.625, 0.2303], ["Si", 0.625, 0.375, 0.2303], ["Si", 0.875, 0.125, 0.2303], ["Si", 0.625, 0.875, 0.2303], ["Si", 0.875, 0.625, 0.2303], ["Si", 0.0, 0.25, 0.1843], ["Si", 0.25, 0.0, 0.1843], ["Si", 0.0, 0.75, 0.1843], ["Si", 0.25, 0.5, 0.1843], ["Si", 0.5, 0.25, 0.1843], ["Si", 0.75, 0.0, 0.1843], ["Si", 0.5, 0.75, 0.1843], ["Si", 0.75, 0.5, 0.1843], ["Si", 0.125, 0.125, 0.1382], ["Si", 0.375, 0.375, 0.1382], ["Si", 0.125, 0.625, 0.1382], ["Si", 0.375, 0.875, 0.1382], ["Si", 0.625, 0.125, 0.1382], ["Si", 0.875, 0.375, 0.1382], ["Si", 0.625, 0.625, 0.1382], ["Si", 0.875, 0.875, 0.1382], ["Si", 0.0002, 0.9988, 0.0911], ["Si", 0.2498, 0.2471, 0.0921], ["Si", 0.9976, 0.5026, 0.0909], ["Si", 0.2468, 0.7541, 0.0911], ["Si", 0.4972, 0.0017, 0.0893], ["Si", 0.7494, 0.2498, 0.0915], ["Si", 0.5028, 0.5, 0.0949], ["Si", 0.7487, 0.7501, 0.0904], ["Si", 0.122, 0.372, 0.0478], ["Si", 0.3705, 0.1268, 0.0413], ["Si", 0.1181, 0.8705, 0.0411], ["Si", 0.3808, 0.6276, 0.0511], ["Si", 0.6216, 0.3762, 0.0472], ["Si", 0.8758, 0.1273, 0.0453], ["Si", 0.6182, 0.8717, 0.0428], ["Si", 0.8758, 0.6272, 0.0419], ["Si", 0.0148, 0.2385, 0.9985], ["Si", 0.213, 0.0256, 0.9985], ["Si", 0.9731, 0.7702, 0.9906], ["Si", 0.269, 0.488, 0.0104], ["Si", 0.4725, 0.2864, 0.0001], ["Si", 0.771, 0.9784, 0.0031], ["Si", 0.5117, 0.7204, 0.9977], ["Si", 0.7223, 0.5209, 0.0018], ["Sc", 0.1351, 0.574, 0.918], ["O", 0.9522, 0.5319, 0.7438], ["Ti", 0.0604, 0.128, 0.8286], ["O", 0.4459, 0.7446, 0.948], ["Ti", 0.5087, 0.4163, 0.7724], ["O", 0.5567, 0.2441, 0.7854], ["O", 0.752, 0.6397, 0.8688], ["O", 0.2725, 0.24, 0.619], ["O", 0.2217, 0.6575, 0.6897], ["O", 0.206, 0.128, 0.6888], ["O", 0.7385, 0.9501, 0.6733], ["Ti", 0.4054, 0.7302, 0.733], ["O", 0.1074, 0.9267, 0.7453], ["Ti", 0.5707, 0.674, 0.6268], ["O", 0.4751, 0.9951, 0.9243], ["O", 0.2476, 0.6974, 0.5088], ["O", 0.212, 0.6444, 0.5924], ["O", 0.1639, 0.5152, 0.7922], ["Ti", 0.3346, 0.5708, 0.5424], ["O", 0.3708, 0.3927, 0.9873], ["O", 0.9659, 0.5284, 0.8911], ["Ti", 0.5084, 0.961, 0.5678], ["O", 0.6114, 0.8009, 0.583], ["O", 0.9999, 0.7228, 0.6978], ["Ti", 0.6564, 0.6543, 0.8206], ["O", 0.5489, 0.7918, 0.7493], ["Sc", 0.7356, 0.2229, 0.8168], ["O", 0.7684, 0.4622, 0.9541], ["O", 0.6326, 0.5208, 0.6357], ["O", 0.4557, 0.6841, 0.6714], ["O", 0.4118, 0.5596, 0.759], ["O", 0.6154, 0.417, 0.7214], ["O", 0.3484, 0.1758, 0.8878], ["O", 0.0189, 0.328, 0.6031], ["O", 0.8693, 0.8779, 0.9835], ["O", 0.7639, 0.702, 0.6439], ["O", 0.0104, 0.9425, 0.6699], ["O", 0.1265, 0.126, 0.4761], ["O", 0.1304, 0.9365, 0.5567], ["Sc", 0.5639, 0.3526, 0.6556], ["O", 0.3811, 0.8467, 0.5647], ["O", 0.9789, 0.5631, 0.6183], ["O", 0.8267, 0.8264, 0.7332], ["O", 0.2678, 0.6416, 0.8741], ["Ti", 0.2985, 0.5807, 0.8107], ["O", 0.2254, 0.8798, 0.6374], ["O", 0.6972, 0.8334, 0.8124], ["O", 0.5368, 0.244, 0.9522], ["O", 0.6972, 0.2188, 0.6522], ["Ti", 0.2641, 0.3205, 0.676], ["O", 0.0763, 0.1633, 0.7684], ["O", 0.0046, 0.7234, 0.9378], ["O", 0.8757, 0.3686, 0.4781], ["Ti", 0.0879, 0.4648, 0.5821], ["O", 0.6218, 0.6238, 0.9859], ["O", 0.2154, 0.4093, 0.9132], ["O", 0.3487, 0.3015, 0.7389], ["O", 0.4632, 0.1802, 0.6758], ["Ti", 0.7759, 0.9702, 0.8443], ["O", 0.3143, 0.8685, 0.7184], ["O", 0.7875, 0.319, 0.8706], ["O", 0.9632, 0.7175, 0.819], ["O", 0.2962, 0.7397, 0.7871], ["Ti", 0.7709, 0.7687, 0.5642], ["Ti", 0.9048, 0.7051, 0.878], ["Sc", 0.0498, 0.5345, 0.6843], ["Sc", 0.2567, 0.9208, 0.7898], ["O", 0.5022, 0.6734, 0.8473], ["O", 0.7566, 0.6139, 0.7666], ["O", 0.7762, 0.8, 0.5045], ["Ti", 0.6828, 0.9113, 0.7513], ["O", 0.3587, 0.4066, 0.8246], ["O", 0.1382, 0.276, 0.8409], ["Ti", 0.3668, 0.2586, 0.566], ["O", 0.8835, 0.8626, 0.5967], ["O", 0.4415, 0.5069, 0.5024], ["O", 0.5418, 0.9961, 0.5085], ["O", 0.9464, 0.1769, 0.6832], ["O", 0.1674, 0.0124, 0.8449], ["O", 0.852, 0.8646, 0.8828], ["O", 0.3751, 0.8697, 0.4689], ["O", 0.2416, 0.9676, 0.9476], ["Ti", 0.1522, 0.8296, 0.6923], ["Ti", 0.805, 0.528, 0.6155], ["O", 0.9339, 0.0025, 0.5049], ["O", 0.7841, 0.6047, 0.5614], ["Ti", 0.0609, 0.0799, 0.711], ["Sc", 0.9665, 0.0089, 0.5679], ["Ti", 0.2254, 0.8183, 0.576], ["O", 0.3211, 0.2476, 0.5064], ["O", 0.1313, 0.3693, 0.7115], ["Ti", 0.4585, 0.1544, 0.7458], ["O", 0.0382, 0.4964, 0.5218], ["O", 0.5271, 0.2971, 0.5837], ["Ti", 0.5932, 0.1059, 0.9236], ["O", 0.1859, 0.4614, 0.6415], ["O", 0.5765, 0.0349, 0.7255], ["Ti", 0.3211, 0.0135, 0.8972], ["O", 0.9639, 0.2975, 0.951], ["O", 0.6249, 0.6325, 0.4726], ["O", 0.357, 0.8809, 0.8592], ["O", 0.4402, 0.6033, 0.5926], ["Ti", 0.8638, 0.8391, 0.6663], ["O", 0.901, 0.0975, 0.8421], ["O", 0.1164, 0.1345, 0.9842], ["O", 0.8191, 0.3227, 0.7688], ["Ti", 0.6953, 0.2214, 0.5715], ["Ti", 0.7913, 0.4489, 0.7355], ["Ti", 0.8827, 0.2648, 0.6374], ["O", 0.3871, 0.088, 0.5748], ["Ti", 0.4019, 0.7395, 0.8881], ["Ti", 0.8715, 0.3971, 0.9131], ["O", 0.6107, 0.483, 0.8109], ["Ti", 0.2815, 0.3217, 0.8719], ["O", 0.487, 0.9589, 0.6394], ["O", 0.2638, 0.4286, 0.5602], ["O", 0.752, 0.0388, 0.7836], ["Ti", 0.3139, 0.5827, 0.6431], ["O", 0.3626, 0.0659, 0.7796], ["O", 0.6621, 0.0837, 0.8653], ["Sc", 0.3287, 0.056, 0.6405], ["O", 0.7123, 0.0472, 0.9587], ["O", 0.7091, 0.2213, 0.5107], ["O", 0.3936, 0.4351, 0.6642], ["O", 0.8545, 0.4259, 0.6746], ["Sc", 0.187, 0.337, 0.7741], ["O", 0.1945, 0.5825, 0.9781], ["O", 0.8587, 0.1525, 0.5902], ["O", 0.6369, 0.0666, 0.5907], ["Ti", 0.6104, 0.0618, 0.66], ["O", 0.775, 0.371, 0.5923], ["Ti", 0.9115, 0.6893, 0.7605]]}, "definitions": "The barrier for holes is the channel's valence edge less the insulator's, and that for electrons is the insulator's conduction edge less the channel's. By our own rule, the glass's valence edge passes over one filled level for every 20 anions, which in oxides usually puts it 0.2 to 0.7 eV under the highest, and with nitrogen can put it further. Its conduction edge passes over up to as many empty levels that are spread over fewer than ten atoms.", "notes_on_the_results": {"why_null": "Most of this design's stacks have no gap, so charge can cross their interfaces and pin the line-up. The mean barriers are left null, as are those of each stack with no gap."}, "run_times": ["r²SCAN and HSE06 on the channel's crystal in our DFT code (8 atoms): 26 s on 16 vCPUs (Intel Xeon).", "melt, quench and vibrations of the glass with PET-MAD, 6 runs (116 atoms): 2,890 to 3,212 s each on 4 vCPUs (AMD EPYC).", "r²SCAN relaxation of the glass in our DFT code, 6 runs (116 atoms): 188 to 432 s each on 16 vCPUs (AMD EPYC, Intel Xeon).", "levels of the glass in our DFT code, once with HSE06 and twice with dielectric-dependent PBE0, 6 runs (116 atoms): 326 to 582 s each on 16 vCPUs (AMD EPYC, Intel Xeon).", "melt and quench of the insulator on the channel with PET-MAD, 10 runs (220 atoms): 549 to 1,225 s each on 16 vCPUs (AMD EPYC, Intel Xeon).", "r²SCAN relaxation of the stack in our DFT code, 10 runs (220 atoms): 139 to 567 s each on 16 vCPUs (AMD EPYC, Intel Xeon)."]}